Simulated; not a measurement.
{"title": "2 As (top layer) → As₂(g) + a dimer vacancy, at the two atoms of one dimer (bare As and bare As) on Si(001)-2×1, strained by −3.0% in its plane", "sort": "desorption of a group V dimer", "process": "epitaxy on Si from the vapour, or its doping, pretreatment or contamination", "equation": "2 As (top layer) → As₂(g) + a dimer vacancy", "surface": "Si(001)-2×1, strained by −3.0% in its plane: rows of dimers, eight to a cell. It is clean. The site is the two atoms of one dimer (As and As), which are bare.", "series": [{"series": "desorption of a group V dimer, as the strain changes (reaction: 2 As (top layer) → As₂(g) + a dimer vacancy; crystal: Si; face: (001)-2×1; cover of the other sites: none; at the two atoms of one dimer (bare As and bare As))", "what_changes": "the strain", "here": "strained by −3.0% in its plane"}, {"series": "desorption of a group V dimer, as the top layers change (reaction: 2 As (top layer) → As₂(g) + a dimer vacancy; crystal: Si; face: (001)-2×1; cover of the other sites: none; strain: strained by −3.0% in its plane; at the two atoms of one dimer (bare As and bare As))", "what_changes": "the top layers", "here": "the crystal's own"}, {"series": "desorption of a group V dimer, as the reaction changes (crystal: Si; face: (001)-2×1; cover of the other sites: none; site: the two atoms of one dimer; strain: strained by −3.0% in its plane)", "what_changes": "the reaction", "here": "2 As (top layer) → As₂(g) + a dimer vacancy, at the two atoms of one dimer (bare As and bare As)"}], "method": {"slab": "The slab has 7 atomic layers, and was built, before its strain, at the bulk's r²SCAN+rVV10 lattice constants. Its lowest two layers are held, as is the underside's ending of H. The top's reconstruction and cover were chosen, and weren't tested against others. For this record DFT relaxed all but the 64 held atoms of the slab's 144 (Si₁₁₀As₂H₃₂), in a periodic cell of 14.91 by 14.91 Å at 90° (2.22 nm²) that is 22.5 Å high.", "dft": "Plane-wave PAW DFT in our DFT code, with a cutoff of 510 eV (around which the plane waves fade out), the single k-point (0.25, 0.25), Gaussian smearing of 0.02 eV and a dipole correction. Each gas is one molecule in a box, at the same cutoff. Structures were converged on r²SCAN+rVV10's own forces, to 0.03 eV/Å unless a doubt says otherwise, by our optimiser, in which a learned potential only chooses the next point. Each energy is then a single point with a search for lower electronic states, magnetic ones included. The values in HSE06-D3(BJ), rev-vdW-DF2 and RPBE are such single points on r²SCAN+rVV10's structures, and not those methods' own minima or saddles. RPBE has no dispersion term, so can put a state that dispersion binds, as it does a large adsorbed molecule, far too high.", "search": "Paths were searched with the potential PET-MAD (PET-MAD-S 1.6, learned from r²SCAN without spin), with D3(BJ) added. From 1 choice of reacting atoms it relaxed 240 poses with the bonds half made, tried to climb from 3 of them to saddles, and drove the bonds from 78 other starts, and found 6 paths, repeats included. One of the lowest paths was then tried in DFT. A path, or another reaction altogether, may exist.", "zero_point_terms": "They are harmonic, from the vibrations of 16 atoms at and around the reacting bonds, with all the others held. Each is for r²SCAN+rVV10's own states, and needn't suit a method whose value is between others."}, "known_errors": ["This sort of step hasn't been checked against measurements. Where 17 of our saddles' energies from the gas were set against experiments, mostly for small molecules on silicon and metals, r²SCAN+rVV10 was off by 0.38 eV on average (70% of their mean size), and too low in 16. On the same structures the error was 0.30 eV (55%) in rev-vdW-DF2, 0.28 eV (51%) in RPBE.", "In 94 random steps of this kind, a second search with two to four times the tries found a path more than 0.1 eV lower, or one with no barrier, in 6, where barriers averaged 1.0 eV. Six slower ones hadn't ended, and neither search can find a mechanism that wasn't among its routes.", "On our structures, mostly of non-metals, VASP's single points repeated 133 of r²SCAN+rVV10's barriers to 0.008 eV on average (1% of their mean size), and 159 reaction energies to 0.012 eV (1%). A finer k-mesh moved such values by under 0.01 eV on average (under 1%), and by 0.17 eV at most.", "Energies are electronic ones, extrapolated to no smearing, with no zero-point, thermal or entropy terms and no spin–orbit coupling. They hold for this slab and coverage, and the slab's size wasn't varied for this case."], "reacting_bonds": {"where_the_product's_search_began": "the two atoms leave together", "bonds_to_break": ["As11–Si23", "As11–Si27", "As12–Si28", "As12–Si24"]}, "outcome": "No path for this step was found, so the barrier is unknown. One search ended thus: “It reacted in another way first.” The product is the lowest that a separate search with the potential found, relaxed by DFT.", "values": [{"quantity": "barrier", "definition": "No path was found.", "eV": null}, {"quantity": "reaction energy", "definition": "The energy of the products apart less that of the surface before the step. It's negative where the step releases energy. The surface after is the lowest of 3 relaxed forms.", "eV": {"r²SCAN+rVV10": 4.67, "HSE06-D3(BJ)": 5.31, "rev-vdW-DF2": 4.15, "RPBE": 3.36}, "agreement": "The slab's 3 methods with dispersion agree on the sign, and span 1.16 eV, or 25% of r²SCAN+rVV10's value. RPBE, without dispersion, has the same sign as r²SCAN+rVV10.", "zero_point_term_to_add_eV": {"r²SCAN+rVV10": -0.1}}], "notes": ["HSE06-D3(BJ)'s values are less sure, since the program warned of the surface before the step and the surface after the step (dispersion reference change)."], "states": {"about": "All of these are r²SCAN+rVV10's, unless a key names another method. An atom's number is its place in the cell, and a bonded neighbour is any atom within about 1.3 times the sum of the covalent radii, which at a saddle can be a mere contact. Energies count from the surface before the step, with any arriving gas far away. Bader's charges are left out where their basins were doubtful, and on a slab with covalent bonds between like atoms, where their signs can mislead. Löwdin's are on another scale, and are too positive by the electrons that their orbitals miss, as their mean shows. A slab's gap and edges are those of the whole thin slab at its k-points, surface states and underside included, so they aren't the material's own. Those points omit Γ, so they can overstate even the slab's gap, and serve only to compare states. Where a molecule has no bound empty level, its LUMO is a state of its box. The dipole is the whole cell's, and is positive where its positive end is on top.", "in_order": [{"state": "the surface before the step", "is": "a minimum", "energy_eV": 0.0, "lengths_Å": {"As11–Si23": 2.39, "As11–Si27": 2.39, "As12–Si28": 2.39, "As12–Si24": 2.39}, "bonded_neighbours_Å": {"As11": "Si23 2.39, Si27 2.39, As12 2.56", "As12": "Si28 2.39, Si24 2.39, As11 2.56", "Si23": "Si39 2.31, Si38 2.36, Si7 2.37, As11 2.39", "Si24": "Si8 2.31, Si39 2.33, Si40 2.35, As12 2.39", "Si27": "Si43 2.31, Si42 2.36, Si15 2.37, As11 2.39", "Si28": "Si16 2.31, Si43 2.33, Si44 2.35, As12 2.39"}, "loewdin_charges_e": {"As11": -0.04, "As12": -0.02, "Si23": 0.13, "Si24": 0.08, "Si27": 0.13, "Si28": 0.08, "mean of all atoms": 0.04}, "gap_eV": {"r²SCAN+rVV10": 0.9, "HSE06-D3(BJ)": 1.31}, "band_edges_from_the_vacuum_eV": {"r²SCAN+rVV10": {"highest_filled": -5.47, "lowest_empty": -4.57}, "HSE06-D3(BJ)": {"highest_filled": -5.66, "lowest_empty": -4.35}}, "dipole_e_Å": -0.3}, {"state": "the surface after the step", "is": "a minimum", "bonded_neighbours_Å": {"Si23": "Si38 2.35, Si39 2.36, Si7 2.38, Si27 2.62", "Si24": "Si39 2.35, Si40 2.35, Si8 2.46, Si28 2.65", "Si27": "Si42 2.35, Si43 2.36, Si15 2.38, Si23 2.62", "Si28": "Si43 2.35, Si44 2.35, Si16 2.45, Si24 2.65"}, "loewdin_charges_e": {"Si23": 0.03, "Si24": 0.06, "Si27": 0.02, "Si28": 0.06, "mean of all atoms": 0.04}, "gap_eV": {"r²SCAN+rVV10": 0.5, "HSE06-D3(BJ)": 0.82}, "band_edges_from_the_vacuum_eV": {"r²SCAN+rVV10": {"highest_filled": -5.17, "lowest_empty": -4.68}, "HSE06-D3(BJ)": {"highest_filled": -5.32, "lowest_empty": -4.5}}, "dipole_e_Å": -0.22, "other_bonds_since_the_reactants": "Si23–Si27 and Si24–Si28 formed"}, {"state": "the leaving gas", "is": "a molecule of As₂", "bonded_neighbours_Å": {"As11": "As12 2.09", "As12": "As11 2.09"}, "loewdin_charges_e": {"As11": 0.06, "As12": 0.06, "mean of all atoms": 0.06}, "homo_lumo_gap_eV": {"r²SCAN+rVV10": 3.47, "HSE06-D3(BJ)": 4.04}}]}, "structures": {"about": "Positions in Å of the reacting groups and the atoms that hold them, with the vacuum along +z. The slab is periodic in its plane, so two bonded atoms may be printed a cell apart. The minima and saddles are r²SCAN+rVV10's.", "the surface before the step": "Si7 7.95 3.78 15.46; Si8 10.15 3.72 14.74; As11 7.99 7.46 15.38; As12 10.55 7.46 15.43; Si15 7.95 11.13 15.46; Si16 10.15 11.19 14.74; Si23 7.60 5.58 13.96; Si24 11.05 5.69 13.91; Si27 7.60 9.34 13.96; Si28 11.05 9.23 13.91; Si38 5.61 5.60 12.69; Si39 9.29 5.62 12.38; Si40 13.05 5.60 12.67; Si42 5.61 9.31 12.69; Si43 9.29 9.29 12.38; Si44 13.05 9.31 12.67", "the surface after the step": "Si7 8.38 4.10 14.71; Si8 10.59 4.15 15.26; Si15 8.38 10.81 14.71; Si16 10.59 10.76 15.26; Si23 7.51 6.15 13.87; Si24 11.11 6.13 13.91; Si27 7.51 8.76 13.87; Si28 11.11 8.78 13.90; Si38 5.58 5.64 12.64; Si39 9.33 5.75 12.43; Si40 13.04 5.65 12.65; Si42 5.58 9.27 12.64; Si43 9.33 9.16 12.43; Si44 13.04 9.26 12.65"}, "run_times": ["relaxations with the learned potential PET-MAD and D3(BJ) (144 atoms): 31 s on 8 vCPUs (AMD EPYC).", "r²SCAN+rVV10 relaxation in our DFT code, with the learned potential PET-MAD choosing the steps, 6 runs (142 to 144 atoms): 61 to 1,384 s each on 16 vCPUs (AMD EPYC, Intel Xeon).", "r²SCAN+rVV10 single point in our DFT code, with a search for lower electronic states, 6 runs (142 to 144 atoms): 162 to 584 s each on 16 vCPUs (AMD EPYC, Intel Xeon).", "search for the step's paths with the learned potential PET-MAD and D3(BJ), 2 runs (144 atoms): 7,112 to 12,742 s each on 16 vCPUs (AMD EPYC).", "r²SCAN+rVV10 search for saddles and their ends in our DFT code, with the learned potential PET-MAD choosing the steps, 2 runs (144 atoms): 30,043 to 45,351 s each on 16 vCPUs (AMD EPYC, Intel Xeon).", "search for the lowest product with the learned potential PET-MAD and D3(BJ) (144 atoms): 287 s on 16 vCPUs (AMD EPYC).", "r²SCAN+rVV10 relaxation of a molecule in our DFT code, with the learned potential PET-MAD choosing the steps (2 atoms): 14 s on 8 vCPUs (AMD EPYC).", "r²SCAN+rVV10 single point of a molecule in our DFT code, with a search for lower electronic states (2 atoms): 40 s on 8 vCPUs (AMD EPYC).", "rev-vdW-DF2 single point of a molecule in our DFT code, with a search for lower electronic states (2 atoms): 31 s on 8 vCPUs (Intel Xeon).", "RPBE single point of a molecule in our DFT code, with a search for lower electronic states (2 atoms): 55 s on 8 vCPUs (Intel Xeon).", "HSE06-D3(BJ) single point of a molecule in our DFT code, with a search for lower electronic states (2 atoms): 88 s on 8 vCPUs (Intel Xeon).", "rev-vdW-DF2 single point in our DFT code, with a search for lower electronic states, 2 runs (142 to 144 atoms): 86 to 91 s each on 16 vCPUs (AMD EPYC, Intel Xeon).", "RPBE single point in our DFT code, with a search for lower electronic states, 2 runs (142 to 144 atoms): 78 to 91 s each on 16 vCPUs (AMD EPYC).", "HSE06-D3(BJ) single point in our DFT code, with a search for lower electronic states (144 atoms): 25 s on one H100.", "HSE06-D3(BJ) single point in our DFT code, with a search for lower electronic states (142 atoms): 21 s on one H200.", "r²SCAN+rVV10 force constants by finite differences in our DFT code, 2 runs (142 to 144 atoms): 740 to 2,227 s each on 16 vCPUs (AMD EPYC, Intel Xeon).", "r²SCAN+rVV10 force constants by finite differences in our DFT code (2 atoms): 61 s on 8 vCPUs (Intel Xeon)."]}